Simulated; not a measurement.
{"formula": "Tl6TaVS8", "space_group": "P-43m", "property": "band gap", "method": {"name": "HSE06, without phonons or spin–orbit coupling, but for the values that name the coupling", "program": "dft", "known_error": "We have no test on such crystals, and in our tests on other compounds of early transition metals HSE06 was usually wider than the measured gap, mostly an edge of absorption, by 0.4 to 1.0 eV."}, "notes": ["Whether the gap is direct is left open, since the calculated cell is nearly 2 copies of a smaller one, whose bands it folds together.", "The change that spin–orbit coupling makes to the gap is from HSE06 made self-consistent with it."], "values": {"band_gap_eV": 2.77, "gap_type": null, "least_direct_gap_eV": null, "band_gap_with_spin_orbit_eV": 2.6}, "structure": {"cell": {"a": 7.579}, "sites": [["Tl", "3c", 0, 0.5, 0.5], ["Tl", "3d", 0.5, 0, 0], ["Ta", "1a", 0, 0, 0], ["V", "1b", 0.5, 0.5, 0.5], ["S", "4e", 0.1733, 0.1733, 0.1733], ["S", "4e", 0.6643, 0.6643, 0.6643]], "relaxed_in": "r²SCAN+rVV10", "starting_structure": "a calculated one from the Materials Project"}, "ground_state": {"method": "r²SCAN+rVV10", "program": "dft", "energy_above_hull_meV_per_atom": 2, "band_gap_eV": 2.14, "band_gap_with_spin_orbit_eV": 2.1, "magnetic_order": "none"}, "run_times": {"this_property": ["HSE06 single point with band energies, 2 runs (16 atoms, 3×3×3 k-mesh): 33 s (bands at 1 k-point) and 38 s (bands at 3 k-points) on 16 vCPUs (Intel Xeon).", "HSE06+SOC single point with band energies (16 atoms, 3×3×3 k-mesh, bands at 1 k-point): 97 s on 32 vCPUs (Intel Xeon).", "Together these used 71 vCPU-minutes."]}}